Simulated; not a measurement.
{"property": "binding of a point defect to a dislocation", "host": "ZnO", "host_structure": "wurtzite", "dislocation": "threading mixed (a+c) dislocation", "burgers_vector": "1/3⟨11-23⟩, 6.13 Å long", "line": "[0001]", "glide_plane": "{1-100}", "form": "a bonding from a further search", "defect": "F in place of O", "series": ["Substitutes for O, and its vacancy, at the threading mixed (a+c) dislocation in ZnO, by defect", "F in place of O at the dislocations of ZnO, by dislocation"], "definition": "The defect's energy in the perfect crystal less that at its best place found at the core, each over the same cell without it, so that a positive value means attraction. The defect is defined by the atoms added and removed, and may take any shape. The main value has the Fermi level at the middle of each method's own gap, and on each side the charge that HSE06 makes stable there, among those found. The cores' own bands keep their filling.", "cell": "A periodic cell of 672 atoms, 10.4 Å long along the line, has two straight dislocations of opposite sign. Each lies 17 Å from the nearest other, and the cell was strained to cancel its mean stress, except along the line. One dislocation takes the defect.", "method": "Plane-wave PAW DFT in our DFT code, at 0 K, with no vibrations or spin–orbit coupling. Every run has a cutoff of 330 eV (the middle of its fade, and below the program's default for many elements) and Gaussian smearing of 0.01 eV. r²SCAN relaxed the structures, at its own lattice. The values in HSE06 and a dielectric-dependent r²SCAN hybrid (23.0% exact exchange, which is 1/ε∞ in r²SCAN) are single points on those. Each supercell's energy follows our DFT code's search for lower electronic states, magnetic ones included. The reference is a perfect supercell of 672 atoms with the same length along the line. Forces are under 0.02 eV/Å, at the k-point (¼, ¼, ¼). Charged cells have Kumagai and Oba's correction, with r²SCAN's static permittivity (a mean of 9.1), and the two cells are aligned by the potential at the atoms farthest from the cores. A charge counts only where our own test finds its carriers bound to the defect, and not spread through the cell or along a core. A carrier that only a hybrid's own relaxation would trap is missed.", "search": "At the core the learned potential PET-MAD made 64 relaxations, from unlike sites and from random leaps. At each charge of the main search another learned potential relaxed 44 starts. DFT relaxed 8 structures: the lowest of those and some sites picked for their strain or bonding, and at other charges its own lowest. The perfect crystal was searched likewise, with 3 in DFT.", "known_errors": "This kind of calculation missed its small check against measurements. In Si, r²SCAN binds neutral O 44% and neutral B 90% more strongly than measured, and neutral Au 53% more weakly, though measurements average over sites. A weaker check of sites, mostly against images of nitride alloys, passed with 9 of 10: in eight cases in GaN, AlN and diamond (four from one experiment) r²SCAN puts the solute on the observed side of the core, as its size alone would, and in GaN it picks the dislocation that gathers more Al, but not the one that gathers more Mg. Binding energies in other hosts, and the charge levels, are unchecked. In 15 repeats, a cell with 1.8 times the atoms changed r²SCAN's binding by 0.025 eV (3%) on average, and by up to 0.08 eV (20%) for a charged dopant in GaAs. In 5, a longer line changed it by 0.016 eV (1%) on average. In 29 random cases, two searches from different seeds, one twice as wide and neither with exchanges of atoms, gave main values within 0.05 eV in 25. For a vacancy and an interstitial in SiC they differed by 0.6 and 0.7 eV (19 and 66%). In 6 cases the energy at some charge differed by over 0.1 eV, so the other charges and the levels are less sure. On 67 bindings in 14 semiconductors, r²SCAN in VASP differed by 0.024 eV (2%) on average, and at most by 0.18 eV (43%), for Cu in InP. That leaves out five in which VASP ended in another spin state, and those in which it gave no value. In 58 tests of r²SCAN, PBEsol and RPBE on small cells, these settings gave forces within 0.5% of those at 600 eV with the default cores.", "charge": {"at_the_core": 1, "in_the_perfect_crystal": 1}, "binding_energy_eV": {"r²SCAN": 0.92, "HSE06": 0.95, "dielectric-dependent r²SCAN hybrid": 0.98}, "agreement": "All find attraction. They span 0.06 eV, or 6% of their mean size.", "by_charge": {"+1": {"r²SCAN at the core": "3 Zn at 2.03–2.10 Å, 0.0 μB", "r²SCAN in the perfect crystal": "4 Zn at 2.17–2.19 Å, 0.0 μB", "binding_eV": {"r²SCAN": 0.92, "HSE06": 0.95}}, "0": {"r²SCAN at the core": "leaves electrons in a band", "r²SCAN in the perfect crystal": "leaves electrons in a band"}, "−1": {"r²SCAN at the core": "not calculated", "r²SCAN in the perfect crystal": "leaves electrons in a band"}}, "charge_levels": {"about": "Transitions between the charges that count, in eV above the perfect crystal's valence edge, so with no shallow, hydrogen-like ones. HSE06 has only the charges that r²SCAN makes stable, or nearly so, in or near its gap, at the core or in the crystal. The core's are given only within the window in which the clean core stays neutral, as judged by the clean array's bands and by opening or forming a bond to trap two carriers, with like trials of one. Here it's narrowed by a deeper trap, which separate runs found by relaxing a guest's charged form without the guest.", "r²SCAN": {"crystal's_gap": 1.26, "in_the_perfect_crystal": "none found", "window": [0.11, 1.19], "at_the_core": "none found", "binding_eV_with_the_Fermi_level_at_the_window's_ends": [0.92, 0.92]}, "HSE06": {"crystal's_gap": 2.54, "in_the_perfect_crystal": "none found", "window": [0.33, 2.45], "at_the_core": "none found", "binding_eV_with_the_Fermi_level_at_the_window's_ends": [0.95, 0.95]}}, "by_place": {"about": "r²SCAN's binding at each unlike place that it relaxed, with the charge +1 there and in the perfect crystal.", "columns": ["x from the core's middle (Å)", "y", "the clean site's volume (% over the crystal's)", "nearest atoms", "binding (eV)"], "rows": [[0.3, 3.4, -0.3, "3 Zn at 2.03–2.10 Å", 0.92], [-0.5, -1.5, -1.2, "3 Zn at 1.99–2.13 Å", 0.83], [1.3, -1.2, 1.6, "4 Zn at 2.01–2.31 Å", 0.56], [0.2, -5.2, 7.8, "3 Zn at 2.06–2.11 Å", 0.4], [-1.1, 4.2, -6.7, "4 Zn at 2.07–2.31 Å", 0.3], [8.5, -9.9, 0.1, "4 Zn at 2.17–2.19 Å", 0.02, "between the dislocations"]]}, "structures_in_r²SCAN": {"about": "Of the main states. Atoms are given in Å from the guest, with z along the line, and at the core y normal to {1-100}. The crystal's nearest neighbours are 1.97 Å apart. A Löwdin charge depends on its basis, and suits only a comparison of the two places.", "clean_core": {"period_ang": 5.21, "in_5.21_ang_of_line": {"rings_of_3_4_5_or_7_atoms": {"4": 2}, "atoms_without_their_four_usual_neighbours": {"Zn bonded to 3 O": 1, "Zn bonded to 5 O": 1}}, "shortest_and_longest_bonds_ang": {"Zn–O": [1.88, 2.33]}, "least_and_greatest_bond_angle_deg": [82, 165]}, "at_the_core": {"ang_from_the_core's_middle": 3.4, "side": "the extra half-plane's (compressed)", "clean_site's_Voronoi_volume_percent_over_the_crystal's": -0.3, "clean_site's_neighbours": {"Zn": 4}, "electron's_potential_energy_at_the_clean_site_over_the_far_atoms'_eV": 0.3, "nearest_atoms": "3 Zn at 2.03–2.10 Å", "ang_off_its_site": 0.36, "host_atoms_that_moved_over_0.3_bonds": 0, "Lowdin_charge_e": -0.73, "moment_added_to_the_cell_muB": 0.0, "charge_correction_eV": 0.05, "atoms": ["F 0.00 0.00 0.00", "Zn 1.83 0.85 0.18", "Zn -1.51 0.95 0.97", "Zn 0.29 -0.28 -2.06", "O 1.53 0.83 2.09", "O 0.93 -2.08 -1.57", "O -1.34 0.70 -2.32", "Zn -0.80 -2.70 -0.75", "O -0.78 -2.62 1.21", "O -1.53 2.65 0.13", "O -2.99 -0.24 0.69", "Zn -2.85 -0.13 -1.29", "O 1.63 2.66 -0.41", "Zn 0.23 0.05 3.23", "O 3.12 -0.05 -0.94", "O -1.48 0.83 2.89", "Zn 1.12 -2.69 1.77", "Zn 2.73 -1.97 -0.70", "Zn -1.40 2.61 -1.85", "O -2.46 -2.03 -1.52", "O 1.52 0.82 -3.09"]}, "in_the_perfect_crystal": {"nearest_atoms": "4 Zn at 2.17–2.19 Å", "ang_off_its_site": 0.05, "host_atoms_that_moved_over_0.3_bonds": 0, "Lowdin_charge_e": -0.73, "moment_added_to_the_cell_muB": 0.0, "charge_correction_eV": 0.06, "atoms": ["F 0.00 0.00 0.00", "Zn 0.00 -2.06 0.68", "Zn 1.78 1.03 0.68", "Zn -1.79 1.03 0.68", "Zn 0.00 0.00 -2.19", "O 1.61 0.93 2.60", "O 0.00 -1.86 2.60", "O -1.61 0.93 2.61", "O 1.63 0.94 -2.60", "O 0.00 -1.88 -2.60", "O -1.63 0.94 -2.60", "O 1.63 -2.80 -0.02", "O -1.63 -2.80 -0.02", "O 3.24 -0.01 -0.02", "O -1.61 2.81 -0.02", "O 1.61 2.81 -0.02", "O -3.24 -0.01 -0.02", "Zn 0.00 0.00 3.25"]}}, "run_times": ["r²SCAN relaxation of the host alone in the dipole's cell, with a search for lower electronic states, in our DFT code (672 atoms): 1,126 s on 32 vCPUs (AMD EPYC).", "a search of a defect's sites and shapes, with the learned potential PET-MAD, 2 runs (672 atoms): 228 to 405 s each on 16 vCPUs (AMD EPYC).", "r²SCAN relaxation of the defect in the dipole's cell, with a search for lower electronic states, in our DFT code, 8 runs (672 atoms): 38 to 49 s each on one H100.", "relaxations with a learned potential, and not DFT, 6 runs (672 atoms): 6 to 17 s each on one shared H100.", "r²SCAN relaxation of the host after the guest has left, in the dipole's cell, with a search for lower electronic states, in our DFT code (672 atoms): 46 s on one H100.", "HSE06 single point of the defect in the dipole's cell, with a search for lower electronic states, in our DFT code (672 atoms): 86 s on one H100.", "HSE06 single point of the host alone in the dipole's cell, with a search for lower electronic states, in our DFT code (672 atoms): 87 s on one H100.", "r²SCAN relaxation of carriers that the clean core traps, in the dipole's cell, with a search for lower electronic states, in our DFT code, 6 runs (672 atoms): 1,038 to 6,710 s each on 32 vCPUs (AMD EPYC, Intel Xeon).", "dielectric-dependent r²SCAN hybrid single point of the defect in the dipole's cell, with a search for lower electronic states, in our DFT code (672 atoms): 109 s on one H100.", "dielectric-dependent r²SCAN hybrid single point of the host alone in the dipole's cell, with a search for lower electronic states, in our DFT code (672 atoms): 110 s on one H100.", "r²SCAN relaxation of the host alone in the perfect supercell, with a search for lower electronic states, in our DFT code (672 atoms): 620 s on 32 vCPUs (AMD EPYC).", "r²SCAN relaxation of the defect in the perfect supercell, with a search for lower electronic states, in our DFT code, 3 runs (672 atoms): 39 to 45 s each on one H100.", "HSE06 single point of the defect in the perfect supercell, with a search for lower electronic states, in our DFT code (672 atoms): 85 s on one H100.", "HSE06 single point of the host alone in the perfect supercell, with a search for lower electronic states, in our DFT code (672 atoms): 86 s on one H200.", "dielectric-dependent r²SCAN hybrid single point of the defect in the perfect supercell, with a search for lower electronic states, in our DFT code (672 atoms): 107 s on one H100.", "dielectric-dependent r²SCAN hybrid single point of the host alone in the perfect supercell, with a search for lower electronic states, in our DFT code (672 atoms): 106 s on one H200."]}